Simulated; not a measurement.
{"formula": "C12H21NO", "space_group": "P2_1", "property": "spin–orbit splittings at the band edges", "method": {"name": "r²SCAN with spin–orbit coupling", "program": "dft", "known_error": "In our tests on 11 semiconductors with no atom heavier than tellurium, r²SCAN's split-off energies were typically 5% under the measured ones (in Carrier and Wei, arXiv:cond-mat/0403409), while its gaps are usually too narrow, and its spin splittings have had only one test against measurement (Sakano et al., arXiv:1205.3005)."}, "notes": ["The bands, and so the gap, were made self-consistent with spin–orbit coupling, with no atom moved.", "Coordinates of k are in the reciprocal axes of the conventional cell.", "The remaining notes are on the crystal's structure and ground state.", "In a crystal of molecules, the gap in r²SCAN+rVV10 was typically 35 to 45% narrower than by G₀W₀ in our tests."], "values": {"r²SCAN_gap_without_the_coupling_eV": 4.21, "r²SCAN_gap_with_the_coupling_eV": 4.21, "valence_top_at": "zone-boundary point k = (0, 0, 0.5)", "conduction_bottom_at": "zone-boundary point k = (0.5, 0, 0)", "valence_spin_splitting_meV": 0, "valence_spin_splitting_coefficient_α_eV_Å": "under 0.05", "conduction_spin_splitting_meV": 0, "conduction_spin_splitting_coefficient_α_eV_Å": "under 0.05"}, "structure": {"cell": {"a": 6.193, "b": 10.384, "c": 8.465, "beta": 102.46}, "sites": [["C", "2a", 0.0251, 0, 0.4093], ["C", "2a", 0.0479, 0.5078, 0.7718], ["C", "2a", 0.1304, 0.4375, 0.5012], ["C", "2a", 0.1366, 0.6254, 0.0921], ["C", "2a", 0.2201, 0.0458, 0.4882], ["C", "2a", 0.2188, 0.7338, 0.7679], ["C", "2a", 0.2485, 0.5952, 0.827], ["C", "2a", 0.2568, 0.6878, 0.2483], ["C", "2a", 0.4045, 0.7862, 0.1878], ["C", "2a", 0.3874, 0.3087, 0.1977], ["C", "2a", 0.4097, 0.8067, 0.8765], ["C", "2a", 0.4591, 0.7235, 0.0372], ["H", "2a", 0.0096, 0.6918, 0.0267], ["H", "2a", 0.089, 0.043, 0.1774], ["H", "2a", 0.071, 0.4478, 0.3711], ["H", "2a", 0.0545, 0.5348, 0.1082], ["H", "2a", 0.062, 0.7719, 0.7874], ["H", "2a", 0.0902, 0.4111, 0.822], ["H", "2a", 0.1471, 0.3344, 0.5289], ["H", "2a", 0.1447, 0.7313, 0.3167], ["H", "2a", 0.2191, 0.745, 0.6396], ["H", "2a", 0.2691, 0.039, 0.6191], ["H", "2a", 0.249, 0.356, 0.1164], ["H", "2a", 0.2968, 0.4786, 0.5349], ["H", "2a", 0.3142, 0.8755, 0.1526], ["H", "2a", 0.335, 0.0901, 0.4243], ["H", "2a", 0.3566, 0.6157, 0.325], ["H", "2a", 0.3351, 0.2111, 0.2193], ["H", "2a", 0.3902, 0.5527, 0.787], ["H", "2a", 0.3678, 0.1923, 0.9396], ["H", "2a", 0.4236, 0.3606, 0.3126], ["H", "2a", 0.4769, 0.9892, 0.9295], ["H", "2a", 0.4474, 0.3094, 0.7214], ["O", "2a", 0.3416, 0.9345, 0.8981], ["N", "2a", 0.3166, 0.6059, 0.0052]], "relaxed_in": "r²SCAN+rVV10", "starting_structure": "a measured one from the Crystallography Open Database"}, "ground_state": {"method": "r²SCAN+rVV10", "program": "dft", "energy_above_hull_meV_per_atom": 119, "magnetic_order": "none"}, "notes_on_the_results": {"notes": ["Without the coupling, neither edge is a threefold level that lies clear of the other bands, so no split-off energy is given.", "Spins at the valence edge: the band's two branches lie within 1 meV of each other. Near the zone-boundary point k = (0, 0, 0.5) they have no splitting that is linear in k, or one with a coefficient under 0.05 eV Å. The fit gives about 0.011, which is too small to be resolved here.", "Spins at the conduction edge: the band's two branches lie within 1 meV of each other. Near the zone-boundary point k = (0.5, 0, 0) they have no splitting that is linear in k, or one with a coefficient under 0.05 eV Å.", "The remaining notes are on the crystal's structure and ground state.", "Its volume ends 7% smaller than in the measured structure from which it began. The calculation leaves out thermal and zero-point expansion."]}, "run_times": {"this_property": ["r²SCAN single point, 2 runs (70 atoms): 18 s (20 k-points) and 36 s (72 k-points) on 16 vCPUs (Intel Xeon).", "r²SCAN single point with band energies, 2 runs (70 atoms, 20 k-points): 43 s (bands at 30 k-points) and 1.7 min (bands at 75 k-points) on 16 vCPUs (Intel Xeon).", "r²SCAN+SOC single point with band energies (70 atoms, 20 k-points, with a search for the band edges over many further k-points): 3.2 min on 16 vCPUs (Intel Xeon).", "Together these used 1.8 vCPU-hours."]}}